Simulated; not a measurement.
{"formula": "CaAgZnGa2", "space_group": "I-4m2", "property": "optical response and colour of a metal", "method": {"name": "r²SCAN", "program": "dft", "known_error": "In our tests on 21 metals, its reflectance near 633 nm missed the measured one by 4 percentage points in the median, but by 19 to 28 in copper, TiN and AuAl₂, and in an earlier test by 38 in VN."}, "notes": ["The spectrum is that of independent particles, without local fields or spin–orbit coupling. The free electrons' damping isn't calculated, but taken as 0.1 eV. The transitions between bands are smeared by 0.1 eV, and their lifetimes, which would smooth peaks and dips, are left out.", "A reflectance is a flat surface's at normal incidence, and the colour is that of its mirror reflection in daylight. They and ε are means over polarisations. The film is free-standing and has that mean ε, and the sunlight is AM1.5G. The sphere is far smaller than the wavelength, and a value for a range is a mean over photon energy. The dip is the lowest clear local minimum from 390 to 750 nm, and its place is only rough.", "r²SCAN puts the filled d bands of Ag too high, so any transitions from them begin too low, in a true metal by some tenths of an eV.", "The lowest plasmon is taken as the first energy at which ε₁ rises through zero with an ε₂ under 2, or under 5 if that zero is sharp. The strongest peak of energy loss can lie far higher. Over 8 eV ε₁ often grazes zero, so the plasmon can be many eV wide, and another zero could have counted. Its energy hasn't been tested against measurement."], "structure": {"cell": {"a": 4.286, "c": 10.719}, "sites": [["Ca", "2a", 0, 0, 0], ["Ag", "2c", 0, 0.5, 0.25], ["Zn", "2d", 0, 0.5, 0.75], ["Ga", "4e", 0, 0, 0.3845]], "relaxed_in": "r²SCAN", "starting_structure": "a calculated one from the Alexandria database"}, "values": {"unscreened_plasma_energy_of_free_electrons_eV": 6.49, "least_unscreened_plasma_energy_over_polarisations_eV": 6.06, "polarisation_of_plasmon_and_onset": "along c", "lowest_plasmon_eV": 12.17, "interband_onset_eV": null, "reflectance_percent": {"450 nm": 52, "550 nm": 53, "633 nm": 60, "650 nm": 60}, "permittivity_at_633_nm": {"ε1": -5.9, "ε2": 12}, "dip_in_reflectance": {"wavelength_nm": 510, "reflectance_percent": 47}, "interband_ε2": {"0.5 eV": 38, "0.75 eV": 22, "1 eV": 17, "1.25 eV": 13, "1.5 eV": 11, "2 eV": 12, "3 eV": 11, "5 eV": 5.5}, "plasmonic_quality_−ε1/ε2_at_633_nm": 0.49, "colour_CIELAB": {"L*": 79, "a*": 6, "b*": 3, "C*": 7}, "sunlight_absorbed_by_an_opaque_piece_percent": 34, "daylight_through_a_10_nm_film_percent": 37, "width_of_hyperbolic_range_eV": 0.0, "absorption_of_a_small_sphere_in_water_um2_per_um3": {"400 to 700 nm": 22, "700 to 1350 nm": 6.0}, "mean_interband_ε2_from_800_to_2500_nm": 18}, "ground_state": {"method": "r²SCAN", "program": "dft", "energy_above_hull_meV_per_atom": 36, "magnetic_order": "none"}, "notes_on_the_results": {"notes": ["The free electrons' plasma energy is 6.49 eV (6.1 across c and 7.3 along c). The plasmon is given for light polarised along c, where the crystal conducts best. With the transitions between bands, the lowest plasmon lies at 12.17 eV, where that polarisation's ε₁ rises through zero and ε₂, with the free electrons' part, is 0.64.", "Up to 8 eV, the mean ε₂ of the transitions between bands has a local peak of 14 at 2.6 eV. For light polarised along c, the ε₂ of the transitions between bands is already over 1 at 0.3 eV, the lowest energy that is looked at, so no onset is given. A clear window, in which it stays under 1 just above the plasmon, is looked for only where the plasmon lies under 5 eV.", "At 633 nm, by axis, ε is −2.5 + 14i across c and −13 + 8.2i along c. Depending on the polarisation, it reflects 52% across c and 76% along c, a contrast of 24 points.", "Between 0.5 and 5 eV, a small sphere of it in water absorbs with its most prominent peak at 2.36 eV, where its cross-section for each volume is 25 μm² per μm³ and ε is −4.8 + 6.0i for the polarisation that absorbs most. By 5 eV that cross-section has risen further, to 101. The sphere's plasmon needs ε₁ near −3.5 and a small ε₂.", "From 2.30 eV to 2.52 eV, ε₁ is negative for one polarisation and positive for another. But to count as hyperbolic it has to be larger in size than ε₂ in both, and no such range is 0.05 eV wide. Within that stretch it comes nearest at 2.44 eV, where ε is 1.6 + 14i across c and −3.4 + 6.9i along c."]}, "run_times": {"this_property": ["r²SCAN single point with independent-particle optics (5 atoms, 576 k-points, 69 bands, k·p interpolation between the k-points): 47 s on 4 vCPUs (AMD EPYC)."]}}